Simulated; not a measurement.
{"material": "Ca(001) on Pt₂Si(100) (ThH₂ structure)", "family": "metal films on ceramics with which they would react", "design": {"metal": "Ca(001)", "substrate": "Pt2Si(100)"}, "interface": "Ca(001) on Pt₂Si(100) (ThH₂ structure)", "metal_structure": "fcc", "model": "A clean film on a clean face, at 0 K. It is strained to a common cell with at least six of its atoms to a layer, and never to a smaller one or a multiple of that, even where the two lattices match, so it usually meets the face at many different sites. The work of adhesion is the work to part them, or twice the metal's surface energy if that is less. The contact angle follows from it by the Young–Dupré equation.", "method": "r²SCAN+rVV10 with PAW at 450 eV, in the DFT code. The learned potential PET-MAD searched for the face's reconstruction and the film's placing, and DFT relaxed the lowest that it found, with the ceramic's lower half held and the film's outer layers rigid. There is no dipole correction. Each material's crystal and surface energy, and an insulator's band edges, were calculated once beforehand, and aren't among this design's timed runs.", "check_against_measurements": {"summary": "This method failed its check. On 45 pairs that would react, changes in the work of adhesion were 1.3 J/m² from those of liquid drops, mostly read at second hand, where 0.45 was allowed and predicting none gives 0.94. Under half of the large changes had the right sign. The drops' works were divided by 0.78, for temperature. A real drop lies on the products of its reaction, while this film lies on the unreacted crystal. The angle was not scored, and the height and any barrier are unchecked.", "properties": {}}, "caution": "Some of these results are doubtful; see the notes after them.", "work_of_adhesion_J_per_m2": 1.1, "work_to_part_J_per_m2": 2.84, "work_to_part_before_sides_relax_J_per_m2": 3.3, "work_to_part_by_PET_MAD_J_per_m2": 2.56, "given_back_as_sides_relax_J_per_m2": {"film": 0.41, "ceramic": 0.05}, "contact_angle_degrees": 0, "metal_surface_energy_J_per_m2": 0.55, "ceramic_surface_energy_mean_of_both_faces_J_per_m2": 2.01, "first_layer_above_highest_ceramic_atom_angstrom": 1.89, "first_layer_to_nearest_ceramic_atom": {"Ca–Pt": {"least_angstrom": 2.9, "mean_angstrom": 2.94, "film_atoms": 6, "film_atoms_near_the_least": 6, "near_means_within_angstrom": 0.35}, "Ca–Si": {"least_angstrom": 3.22, "mean_angstrom": 3.32, "film_atoms": 6, "film_atoms_near_the_least": 6, "near_means_within_angstrom": 0.35}}, "in_the_top_angstrom_of_a_cell_of_the_bare_face": "1 Si and 2 Pt", "area_angstrom2": 93.4, "film_principal_strains": [0.0693, -0.0545], "angle_as_laid_between_film_shortest_in_plane_bond_and_face_shortest_repeat_degrees": 48.5, "k_mesh": [4, 2, 1], "crystals": ["Pt₂Si is indexed in I4/mmm, with a = 3.935 Å, c = 5.933 Å, as DFT relaxed it. It started from the Crystallography Open Database's entry 1539010, which PET-MAD relaxed first."], "structure_relaxed_by_PET_MAD": {"cell_angstrom": [[0.0, 5.933, 0.0], [-15.738, 0.0, 0.0], [0.0, 0.0, 29.846]], "elements": ["Pt", "Pt", "Pt", "Pt", "Pt", "Pt", "Pt", "Pt", "Si", "Si", "Si", "Si", "Pt", "Pt", "Pt", "Pt", "Pt", "Pt", "Pt", "Pt", "Si", "Si", "Si", "Si", "Pt", "Pt", "Pt", "Pt", "Pt", "Pt", "Pt", "Pt", "Si", "Si", "Si", "Si", "Pt", "Pt", "Pt", "Pt", "Pt", "Pt", "Pt", "Pt", "Si", "Si", "Si", "Si", "Pt", "Pt", "Pt", "Pt", "Pt", "Pt", "Pt", "Pt", "Si", "Si", "Si", "Si", "Ca", "Ca", "Ca", "Ca", "Ca", "Ca", "Ca", "Ca", "Ca", "Ca", "Ca", "Ca", "Ca", "Ca", "Ca", "Ca", "Ca", "Ca", "Ca", "Ca", "Ca", "Ca", "Ca", "Ca"], "positions_angstrom": [[-9.839, 4.548, 5.615], [-5.905, 4.548, 5.615], [-1.97, 4.548, 5.615], [-13.774, 4.548, 5.615], [-9.839, 1.379, 5.616], [-5.905, 1.379, 5.616], [-1.97, 1.379, 5.616], [-13.774, 1.379, 5.616], [-11.807, 5.931, 5.5], [-7.872, 5.931, 5.5], [-3.938, 5.931, 5.5], [-0.003, 5.931, 5.5], [-11.805, 1.495, 7.544], [-7.871, 1.495, 7.544], [-3.936, 1.495, 7.544], [-0.002, 1.495, 7.544], [-11.805, 4.436, 7.544], [-7.871, 4.436, 7.544], [-3.936, 4.436, 7.544], [-0.002, 4.436, 7.544], [-9.838, 2.966, 7.466], [-5.904, 2.966, 7.466], [-1.969, 2.966, 7.466], [-13.773, 2.966, 7.466], [-9.836, 4.45, 9.503], [-5.902, 4.45, 9.503], [-1.967, 4.45, 9.503], [-13.771, 4.45, 9.503], [-9.836, 1.483, 9.503], [-5.902, 1.483, 9.503], [-1.967, 1.483, 9.503], [-13.771, 1.483, 9.503], [-11.804, 0.0, 9.503], [-7.869, 0.0, 9.503], [-3.935, 0.0, 9.503], [0.0, 0.0, 9.503], [-11.803, 1.494, 11.461], [-7.86, 1.494, 11.476], [-3.934, 1.484, 11.497], [-0.007, 1.494, 11.476], [-11.804, 4.435, 11.463], [-7.861, 4.434, 11.476], [-3.935, 4.442, 11.498], [-0.008, 4.434, 11.476], [-9.832, 2.966, 11.545], [-5.893, 2.965, 11.546], [-1.976, 2.965, 11.546], [-13.775, 2.966, 11.545], [-9.857, 4.526, 13.462], [-5.92, 4.507, 13.52], [-1.95, 4.508, 13.519], [-13.75, 4.526, 13.463], [-9.856, 1.401, 13.459], [-5.921, 1.424, 13.523], [-1.949, 1.424, 13.522], [-13.75, 1.402, 13.459], [-11.803, 5.933, 13.51], [-7.892, 5.932, 13.49], [-3.936, 5.933, 13.538], [0.024, 5.934, 13.489], [-8.013, 2.961, 15.065], [-6.07, 5.928, 16.141], [-15.595, 2.96, 15.061], [-11.803, 2.953, 15.044], [-19.674, 2.962, 15.098], [-17.543, 5.93, 16.142], [-9.375, 5.916, 18.306], [-6.573, 2.949, 18.802], [-14.245, 5.918, 18.316], [-11.809, 2.948, 18.937], [-19.678, 5.911, 19.069], [-17.044, 2.952, 18.799], [-9.189, 2.946, 21.572], [-6.566, 5.912, 21.572], [-14.435, 2.946, 21.572], [-11.812, 5.912, 21.572], [-19.681, 2.946, 21.572], [-17.058, 5.912, 21.572], [-9.189, 5.912, 24.346], [-6.566, 2.946, 24.346], [-14.435, 5.912, 24.346], [-11.812, 2.946, 24.346], [-19.681, 5.912, 24.346], [-17.058, 2.946, 24.346]]}, "structure_relaxed_by_DFT": {"cell_angstrom": [[0.0, 5.933, 0.0], [-15.738, 0.0, 0.0], [0.0, 0.0, 29.846]], "elements": ["Pt", "Pt", "Pt", "Pt", "Pt", "Pt", "Pt", "Pt", "Si", "Si", "Si", "Si", "Pt", "Pt", "Pt", "Pt", "Pt", "Pt", "Pt", "Pt", "Si", "Si", "Si", "Si", "Pt", "Pt", "Pt", "Pt", "Pt", "Pt", "Pt", "Pt", "Si", "Si", "Si", "Si", "Pt", "Pt", "Pt", "Pt", "Pt", "Pt", "Pt", "Pt", "Si", "Si", "Si", "Si", "Pt", "Pt", "Pt", "Pt", "Pt", "Pt", "Pt", "Pt", "Si", "Si", "Si", "Si", "Ca", "Ca", "Ca", "Ca", "Ca", "Ca", "Ca", "Ca", "Ca", "Ca", "Ca", "Ca", "Ca", "Ca", "Ca", "Ca", "Ca", "Ca", "Ca", "Ca", "Ca", "Ca", "Ca", "Ca"], "positions_angstrom": [[-9.839, 4.548, 5.615], [-5.905, 4.548, 5.615], [-1.97, 4.548, 5.615], [-13.774, 4.548, 5.615], [-9.839, 1.379, 5.616], [-5.905, 1.379, 5.616], [-1.97, 1.379, 5.616], [-13.774, 1.379, 5.616], [-11.807, 5.931, 5.5], [-7.872, 5.931, 5.5], [-3.938, 5.931, 5.5], [-0.003, 5.931, 5.5], [-11.805, 1.495, 7.544], [-7.871, 1.495, 7.544], [-3.936, 1.495, 7.544], [-0.002, 1.495, 7.544], [-11.805, 4.436, 7.544], [-7.871, 4.436, 7.544], [-3.936, 4.436, 7.544], [-0.002, 4.436, 7.544], [-9.838, 2.966, 7.466], [-5.904, 2.966, 7.466], [-1.969, 2.966, 7.466], [-13.773, 2.966, 7.466], [-9.836, 4.45, 9.503], [-5.902, 4.45, 9.503], [-1.967, 4.45, 9.503], [-13.771, 4.45, 9.503], [-9.836, 1.483, 9.503], [-5.902, 1.483, 9.503], [-1.967, 1.483, 9.503], [-13.771, 1.483, 9.503], [-11.804, 0.0, 9.503], [-7.869, 0.0, 9.503], [-3.935, 0.0, 9.503], [0.0, 0.0, 9.503], [-11.804, 1.485, 11.461], [-7.855, 1.493, 11.464], [-3.935, 1.486, 11.48], [-0.014, 1.493, 11.464], [-11.804, 4.447, 11.461], [-7.855, 4.439, 11.464], [-3.935, 4.446, 11.479], [-0.014, 4.439, 11.464], [-9.833, 2.966, 11.559], [-5.891, 2.966, 11.547], [-1.979, 2.966, 11.548], [-13.775, 2.966, 11.559], [-9.841, 4.542, 13.441], [-5.904, 4.501, 13.511], [-1.966, 4.501, 13.511], [-13.767, 4.542, 13.441], [-9.842, 1.389, 13.441], [-5.904, 1.429, 13.511], [-1.966, 1.429, 13.511], [-13.767, 1.389, 13.441], [-11.804, 5.932, 13.494], [-7.867, 5.932, 13.438], [-3.935, 5.932, 13.469], [-0.003, 5.932, 13.438], [-8.002, 2.964, 15.044], [-6.04, 5.929, 16.088], [-15.606, 2.964, 15.044], [-11.804, 2.967, 15.0], [-19.674, 2.964, 15.162], [-17.571, 5.929, 16.088], [-9.28, 5.918, 18.37], [-6.506, 2.954, 18.732], [-14.336, 5.919, 18.373], [-11.808, 2.952, 18.902], [-19.677, 5.918, 19.035], [-17.11, 2.954, 18.732], [-9.185, 2.95, 21.529], [-6.562, 5.916, 21.529], [-14.432, 2.95, 21.529], [-11.808, 5.916, 21.529], [-19.678, 2.95, 21.529], [-17.054, 5.916, 21.529], [-9.185, 5.916, 24.303], [-6.562, 2.95, 24.303], [-14.432, 5.916, 24.303], [-11.808, 2.95, 24.303], [-19.678, 5.916, 24.303], [-17.054, 2.95, 24.303]]}, "work_of_adhesion_is_capped": "The calculated work to part is larger than the metal's own work of cohesion, so the work of adhesion is the latter. The work to part is the interface's, and a margin of under about 0.1 J/m² doesn't settle which would break first.", "notes_on_the_results": {"warnings": ["The first layer's atoms have moved sideways against one another by 1.3 Å in rms, so that layer has turned or rearranged under the rest of the film, and the results are for that structure. In PET-MAD this placing takes 2.56 J/m² to part, against a median of 2.56 for all 16.", "By PET-MAD's energies of known phases, these two would react, by 0.58 eV an atom. This is their contact before any new phase has grown."]}, "run_times": ["search of a film's placings with PET-MAD (84 atoms): 77 s on 16 vCPUs (AMD EPYC).", "r²SCAN+rVV10 relaxation of a slab, 6 runs (24 to 84 atoms): 31 to 808 s each on 16 vCPUs (Intel Xeon)."]}